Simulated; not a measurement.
{"formula": "Na2Cr2SbS6", "space_group": "C2/m", "property": "relaxed structure and formation energy", "method": {"name": "r²SCAN", "program": "dft", "known_error": "On compounds other than oxides and halides in our tests, it missed measured formation enthalpies by 0.06 eV per atom and volumes by 1.6% on average. Its competing phases and elements may have used any of our builds. Put on one zero, their energies agreed within 0.13 meV per atom in nine of ten, but about one magnetic run in fifty ended in another state."}, "notes": ["A learned potential took the relaxation's first steps, and DFT finished it. No distortion of lower symmetry was looked for, except any that an order of spins or orbitals brings, so the crystal may be unstable against one.", "The values with spin–orbit coupling rest on a further run, with no atom moved and the spins started along c. All the others leave it out.", "The hull is built from a list of measured and predicted phases of these elements, in the same method. Most of those were relaxed by a learned potential and then loosely by DFT, which in a few left the potential's cell as it was.", "In our tests the cohesive energies of 22 transition metals missed by 0.4 eV per atom on average, and a compound carries its elements' errors in proportion.", "A label such as S1 counts that element's sites, in the structure's order.", "Our list of phases has no other structure of this formula, so none was compared.", "r²SCAN can choose the wrong magnetic order, or give one to a crystal that really has none."], "caution": "Some of these results are doubtful; see the notes after them.", "values": {"formation_energy_eV_per_atom": -0.995, "energy_above_hull_meV_per_atom": 1, "cohesive_energy_eV_per_atom": 3.67, "band_gap_eV": 0.41, "gap_is_direct": false, "least_direct_gap_eV": 1.5, "density_g_per_cm3": 3.4, "volume_Å3_per_atom": 20.6, "magnetic_order": "ferromagnetic", "kind_of_order_is_decided_in_this_method": false, "net_moment_μB_per_formula_unit": 5.0, "formation_energy_with_spin_orbit_eV_per_atom": -0.992, "band_gap_with_spin_orbit_eV": 0.41, "dimensions_of_bonding": 3, "is_polar": false, "nearest_neighbours_Å": {"Cr–S": 2.41, "Sb–S": 2.6, "Na–S": 2.83}, "neighbours": {"Na": "6 S (2 at 2.83, 2 at 2.90 and 2 at 2.91 Å) [NaS₆ octahedron, angles 75 to 105°]", "Cr": "6 S (2 at 2.41, 2 at 2.43 and 2 at 2.45 Å) [CrS₆ octahedron, angles 83 to 93°]", "Sb": "6 S (2 at 2.60 and 4 at 2.61 Å) [SbS₆ octahedron, angles 83 to 97°]", "S1": "2 Cr at 2.45 Å, 1 Sb at 2.60 Å and 2 Na at 2.91 Å", "S2": "2 Cr at 2.41 and 2.43 Å, 1 Sb at 2.61 Å and 2 Na at 2.83 and 2.90 Å"}, "shortest_distances_of_other_pairs_Å": {"Na–Na": 3.54, "Cr–Cr": 3.61, "Cr–Sb": 3.62, "Na–Sb": 3.89, "Na–Cr": 3.93}, "lowest_mixture_of_other_formulas": [{"formula": "NaCrS2", "space_group": "R-3m", "share_of_atoms": 0.545, "formation_energy_eV_per_atom": -1.269, "structure_is_from": "the Materials Project"}, {"formula": "CrSbS3", "space_group": "Pnma", "share_of_atoms": 0.227, "formation_energy_eV_per_atom": -0.693, "structure_is_from": "the Materials Project"}, {"formula": "NaSbS2", "space_group": "C2/c", "share_of_atoms": 0.182, "formation_energy_eV_per_atom": -0.808, "structure_is_from": "the Materials Project"}, {"formula": "S", "share_of_atoms": 0.045}], "energy_above_that_mixture_meV_per_atom": 1}, "structure": {"cell": {"a": 6.246, "b": 10.944, "c": 6.932, "beta": 106.94}, "sites": [["Na", "4g", 0, 0.1617, 0], ["Cr", "4h", 0, 0.3327, 0.5], ["Sb", "2c", 0, 0, 0.5], ["S", "4i", 0.2893, 0, 0.2963], ["S", "8j", 0.2405, 0.1783, 0.7011]], "relaxed_in": "r²SCAN", "before_relaxation": {"source": "a calculated one from the Alexandria database", "space_group": "C2/m", "cell": {"a": 6.268, "b": 11.001, "c": 6.983, "beta": 106.9}, "sites": [["Na", "4g", 0, 0.1611, 0], ["Cr", "4h", 0, 0.3327, 0.5], ["Sb", "2c", 0, 0, 0.5], ["S", "4i", 0.2938, 0, 0.2992], ["S", "8j", 0.2409, 0.1801, 0.6979]]}}, "notes_on_the_results": {"notes": ["Through its 6 S, Na shares edges with 3 Na, 4 Cr and 2 Sb, and corners with 4 Cr and 2 Sb. Through its 6 S, Cr shares edges with 4 Na, 3 Cr and 3 Sb, and corners with 4 Na. Through its 6 S, Sb shares edges with 4 Na and 6 Cr, and corners with 4 Na.", "The formation energy is relative to bcc Na, antiferromagnetic bcc Cr, rhombohedral Sb and orthorhombic S₈.", "The magnetic order is undecided, since the lowest states are too close to rank with confidence.", "The band gap runs from the top of the valence bands at a point near k = (0.01, 0.34, 0.02) in the minority spin to the bottom of the conduction bands at a point near k = (0.6, 0.01, −0.56) in the other. The least direct gap within one spin lies at a point near k = (0.61, 0, −0.62). Here k is in the reciprocal axes of the conventional cell.", "Without a U, the gap in r²SCAN of a compound with moments on an open d shell can be several times too narrow."]}, "run_times": {"relaxation_and_ground_state": ["The learned potential PET-OMat, first guess at the structure, which DFT may not use (11 atoms): 13 s on 4 vCPUs (AMD EPYC).", "r²SCAN single point, 7 runs (11 atoms): from 13 s (100 k-points, light settings) to 33 s (100 k-points, spin-polarised, light settings) on 4 vCPUs (Intel Xeon), summing to 2.3 min.", "r²SCAN single point, 17 runs (spin-polarised): from 6 s (22 atoms, 48 k-points, light settings) to 29 s (44 atoms, 48 k-points) on 16 vCPUs, summing to 3.4 min.", "r²SCAN relaxation (11 atoms, 100 k-points, spin-polarised, 5 steps): 12 s on 16 vCPUs (Intel Xeon).", "r²SCAN single point with band energies, 4 runs (11 atoms, 192 k-points, spin-polarised): from 7 s (bands at 17 k-points) to 18 s (bands at 199 k-points) on 16 vCPUs, summing to 54 s.", "r²SCAN single point with band energies (11 atoms, 60 k-points, bands at 21 k-points, spin-polarised): 21 s on 4 vCPUs (Intel Xeon).", "r²SCAN+SOC single point with band energies (11 atoms, 60 k-points, bands at 21 k-points): 29 s on 16 vCPUs (Intel Xeon).", "Together these used 92 vCPU-minutes."]}}